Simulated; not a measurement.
{"formula": "YBO3", "space_group": "Cmcm", "property": "Seebeck coefficient against doping and temperature", "of": {"carriers": "holes"}, "method": {"name": "Boltzmann equation at a constant relaxation time, on HSE06's bands with spin–orbit coupling, as our own script fitted them to its levels and r²SCAN's", "program": "The DFT code and BoltzTraP2 26.3.1", "known_error": "In our only tests with gaps over 1 eV in r²SCAN, on three oxides and TiCoSb, whose gaps reach 2.2 eV, it fell short of all 14 measured coefficients, typically by a third. Our checks add no k-points between the lines that a note describes, so a value can occasionally be off by several times what they show, above all where many bands cross near an edge, as in a supercell."}, "notes": ["Each mass is that of one parabolic band with as many holes and the same conductivity or Seebeck coefficient.", "While one sign of carrier conducts, the coefficient depends on how the relaxation time changes with energy, and not on its length. The second set of values has scattering in proportion to the density of states, which in doped crystals missed measurements by more, nearly always falling short, and sometimes had the wrong sign.", "Doping only moves the Fermi level in the static crystal's bands, which is crude at 10²¹ per cm³. Phonon drag and polarons are left out, and whether the crystal can be so doped or so heated isn't calculated.", "The remaining notes are on the crystal's structure and ground state.", "The gap in r²SCAN is typically 20 to 30% too narrow, by our tests."], "caution": "Some of these results are doubtful; see the notes after them.", "values": {"net_doping_per_cm3": [1e+18, 1e+19, 1e+20, 1e+21], "seebeck_coefficient_microvolt_per_K": {"300 K": [710, 512, 314, 123], "600 K": [773, 574, 376, 180], "900 K": [805, 606, 408, 210]}, "seebeck_coefficient_with_scattering_by_density_of_states_microvolt_per_K": {"300 K": [678, 480, 287, 112], "600 K": [749, 550, 352, 156], "900 K": [780, 582, 383, 184]}, "seebeck_coefficient_by_axis_microvolt_per_K": {"a": {"300 K": [718, 520, 320, 120], "600 K": [779, 581, 382, 186], "900 K": [810, 612, 413, 215]}, "b": {"300 K": [628, 430, 233, 52], "600 K": [719, 520, 324, 148], "900 K": [806, 608, null, null]}, "c": {"300 K": [715, 517, 319, 126], "600 K": [774, 576, 378, 180], "900 K": [804, 606, 407, 208]}}, "conductivity_over_relaxation_time_1e18_per_ohm_m_s": {"300 K": [0.012, 0.12, 1.2, 11], "600 K": [0.011, 0.11, 1.0, 10], "900 K": [0.009, 0.09, 0.9, 8.5]}, "conductivity_over_relaxation_time_by_axis_1e18_per_ohm_m_s": {"a": {"300 K": [0.0031, 0.031, 0.31, 3.0], "600 K": [0.0029, 0.029, 0.29, 2.8], "900 K": [0.0025, 0.025, 0.25, 2.4]}, "b": {"300 K": [0.0023, 0.023, 0.21, 1.1], "600 K": [0.0011, 0.011, 0.11, 0.82], "900 K": [0.00085, 0.0085, null, null]}, "c": {"300 K": [0.031, 0.31, 3.0, 30], "600 K": [0.028, 0.28, 2.8, 26], "900 K": [0.024, 0.24, 2.4, 22]}}, "fermi_level_below_the_valence_band_top_eV": {"300 K": [-0.15, -0.09, -0.03, 0.05], "600 K": [-0.35, -0.23, -0.11, 0.03], "900 K": [-0.57, -0.39, -0.21, -0.02]}, "conductivity_mass_in_electron_masses": {"300 K": [2.4, 2.4, 2.4, 2.5], "600 K": [2.7, 2.7, 2.7, 2.8], "900 K": [3.1, 3.1, 3.1, 3.3]}, "seebeck_mass_in_electron_masses": {"300 K": [5.4, 5.3, 5.3, 4.6], "600 K": [4.3, 4.3, 4.3, 4.0], "900 K": [3.7, 3.7, 3.7, 3.5]}, "highest_power_factor_over_relaxation_time_1e10_W_per_m_K2_s": {"300 K": 19, "600 K": 32, "900 K": 37}, "doping_at_that_power_factor_per_cm3": {"300 K": 6e+20, "600 K": 1e+21, "900 K": 1e+21}, "seebeck_coefficient_at_that_power_factor_microvolt_per_K": {"300 K": 169, "600 K": 180, "900 K": 210}, "gap_of_these_bands_eV": 7.08}, "structure": {"cell": {"a": 11.34, "b": 6.538, "c": 8.821}, "sites": [["Y", "4a", 0, 0, 0], ["Y", "8e", 0.3296, 0, 0], ["B", "4c", 0, 0.4241, 0.25], ["B", "8g", 0.1204, 0.7862, 0.25], ["O", "4c", 0, 0.8818, 0.25], ["O", "8f", 0, 0.3156, 0.1066], ["O", "8g", 0.1085, 0.5568, 0.25], ["O", "16h", 0.1751, 0.1587, 0.6084]], "relaxed_in": "r²SCAN", "starting_structure": "a calculated one from the Materials Project"}, "ground_state": {"method": "r²SCAN", "program": "dft", "energy_above_hull_meV_per_atom": 0, "magnetic_order": "none"}, "notes_on_the_results": {"notes": ["The bands are r²SCAN's, corrected by a fit to HSE06's own levels at 38 k-points. Near the edges the fit misses a point that is left out of it by about 2 meV, on average.", "The bands have a gap of 7.08 eV, against a gap of 5.88 eV in r²SCAN with spin–orbit coupling.", "Within 0.3 eV of their top, the valence bands have maxima at Γ (one valley) and at a point near k = (0, 0.31, 0) (2 valleys, 0.11 eV lower). Here k is in the reciprocal axes of the conventional cell. Valleys with a barrier of under 15 meV between them count as one. Where two bands cross, the interpolation can make the crossing look like a valley.", "The sums count the calculated bands' states within 1.2 eV of the band edges, with BoltzTraP2's limit on the Fermi function's argument (fd._FD_XMAX) set to 60. For the second set, our script finds the mean squared velocity at each energy in bins of 0.005 meV, on up to eight randomly shifted k-meshes.", "BoltzTraP2 interpolated the bands from 387 k-points that symmetry leaves distinct, and misses further points near the edges by about 1 meV. The crystal's lattice planes lie up to 8.8 Å apart, so each k-point near a band edge was put on a line of 16 across the zone, at right angles to those planes. As a check, the sums were repeated with lines of half as many, and with a Fourier series that is smoother from one line to the next, each time with other random shifts. That changes the given tables of Seebeck coefficients and conductivities by 5% or less, with a coefficient's size taken as at least 86 μV/K and at most 500. Any that it changes by over 5%, or doesn't give, is null, as is an axis's coefficient wherever its conductivity is. So is any mass or power factor that rests on one, or itself changes by over 10%, or whose best doping isn't settled.", "The values without an axis are for grains of all orientations side by side. It can conduct under 5% as well along b as it does at best, so the coefficient there is of little use.", "The highest power factor is sought among the dopings of 10¹⁷ to 10²¹ per cm³ that give the coefficient the carriers' own sign, and leave the Fermi level within 0.5 eV of the gap. At 600 and 900 K it is still rising at one of those limits."]}, "run_times": {"this_property": ["r²SCAN+SOC single point with band energies, 10 runs (30 atoms, 36 k-points): from 18 s (bands at 4 k-points) to 1.9 min (bands at 58 k-points) on 16 vCPUs, summing to 10 min.", "Gaussian-process model of a hybrid's correction to the bands, 3 runs: 2 to 4 s each on 4 vCPUs (Intel Xeon), summing to 8 s.", "HSE06+SOC single point with band energies, 5 runs (30 atoms, 18 k-points, bands at 6 k-points, light settings): 1.8 to 2.8 min each on 32 vCPUs (AMD EPYC), summing to 11 min.", "BoltzTraP2, band interpolation and Boltzmann transport, 3 runs (30 atoms, 28 bands): from 36 s (387 irreducible k-points) to 54 s (197 irreducible k-points) on 4 vCPUs (AMD EPYC), summing to 2.3 min.", "BoltzTraP2, band interpolation and search for valleys (30 atoms, 28 bands, 162 irreducible k-points): 4 s on 4 vCPUs (AMD EPYC).", "Together these used 8.6 vCPU-hours."]}}